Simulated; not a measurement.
{"formula": "BaZn2As2", "space_group": "I4/mmm", "property": "Bader charges", "method": {"name": "r²SCAN, with Bader's analysis of the density", "program": "our DFT code", "known_error": "In our tests on over 100 crystals, our DFT code's and VASP's mean charges of an element differed by 0.01 e in the median, and by about 0.3 e at most, in perchlorates, where our DFT code's match a calculation with all the electrons."}, "notes": ["A Bader charge is not an oxidation state: in a salt it's usually smaller, and in an alloy it also counts how the atoms share the space.", "Our own script averages the atoms' charges, and gives any maximum of the density on a bond between two like atoms of a non-metal or metalloid to those atoms.", "Electrons between the atoms, as in an electride, count as an atom's unless the density has a maximum there.", "The remaining notes are on the crystal's structure and ground state.", "A real form can lie above another if it is made at high pressure or temperature. DFT can also misrank two forms, as r²SCAN puts rutile above anatase, and hcp Co above bcc."], "caution": "The crystal's structure or ground state is in some doubt; see the notes after the results.", "structure": {"cell": {"a": 4.113, "c": 13.636}, "sites": [["Ba", "2a", 0, 0, 0], ["Zn", "4d", 0, 0.5, 0.25], ["As", "4e", 0, 0, 0.3617]], "relaxed_in": "r²SCAN", "starting_structure": "a calculated one from the Materials Project"}, "values": {"mean_charges_e": {"Ba": 1.39, "Zn": 0.53, "As": -1.22}, "mean_basin_volumes_Å3": {"Ba": 27.4, "Zn": 14.5, "As": 29.5}}, "ground_state": {"method": "r²SCAN", "program": "our DFT code", "energy_above_hull_meV_per_atom": 28, "magnetic_order": "none"}, "notes_on_the_results": {"notes": ["The remaining notes are on the crystal's structure and ground state.", "The crystal lies 28 meV per atom above another structure of this formula, a measured one (COD 7221354) in space group Pnma.", "The ground state's bands, in r²SCAN, touch or overlap only slightly, and that functional can close a real gap."]}, "run_times": {"this_property": ["Our DFT code, r²SCAN single point with Bader charges (5 atoms, 800 k-points): 9 s on 4 vCPUs (AMD EPYC)."]}}